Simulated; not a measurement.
{"layers_of": "PF3", "formula": "PF3", "series": "Only the coverage changes.", "face": "hexagonal MoSi₂(10-11)", "about": "Part of a network of reactions for the thermal atomic layer deposition of MoSi2 on itself. The slab was cut from the crystal at rev-vdW-DF2's lattice (a = 4.612, c = 6.600 Å), and is 6.8 Å thick, with its lowest 45% of atoms held and Si outermost. In rev-vdW-DF2 it had the lowest surface energy, by only 0.7%, of 24 endings of 6 low-index faces that aren't polar, each in its smallest cell, at chemical potentials midway between those of the film's equilibria with its two neighbouring solids. In rev-vdW-DF2's tests of this slab with Cl, CO and an adatom, a finer k-mesh than the energies' moved an energy of adsorption by up to 0.02 eV (1.5%), a wider cell (where the site was the same) by 0.02 eV (1.3%), and more held layers by 0.03 eV (2.0%), where the percentages are of those energies' mean size. The solid MoSi2 of a cycle's reactions is the usual form, against which this one's static energy is +0.028 eV an atom in rev-vdW-DF2. The film is taken to be this form of the crystal, though it may grow in another, or be amorphous.", "method": "Plane-wave PAW DFT in our DFT code. rev-vdW-DF2 made the structures and vibrations, from starts that learned potentials proposed, and r²SCAN+rVV10, optB88-vdW and RPBE are single points on those structures. optB88-vdW is close kin to rev-vdW-DF2, so their agreement shows little. RPBE has no dispersion, so it binds large fragments too weakly, to the slab and to each other. A star marks what is adsorbed. Energies are electronic, with no zero-point energy unless they say so. PET-MAD ran with D3 dispersion. The slab is Mo18Si42, with its lowest 27 atoms held, in a cell of 1.07 nm² by 25 Å, with a dipole correction. Its k-mesh is 2×2 shifted for structures and 3×3 for energies, which are extrapolated from a Gaussian smearing of 0.2 eV. Each energy had a search for lower electronic states. rev-vdW-DF2's also tested for a magnet, and the other methods have spin only where it found one. Each layer is the lowest that was found with every copy whole and touching the slab, and with no atom of the slab over about 1.8 Å from its site. It has to repeat with the cell, so an order that doesn't fit is missed. Copies may not come within bonding distance, of about 1.25 single bonds, except by metal, Si or B atoms, or as bare P. Nothing here tests a layer against breaking up, or against a compound of the film.", "known_errors": ["Against 9 binding energies of H, O and small molecules on Ru, Rh and Ir, derived from measurements, the mean absolute error was 0.33 eV (29% of the mean size) in rev-vdW-DF2, 0.49 (43%) in r²SCAN+rVV10, 0.33 (29%) in optB88-vdW and 0.29 (25%) in RPBE. In rev-vdW-DF2, all of them were too strong. RPBE's error is mostly that of NH₃ and two alkanes, which it binds too weakly or not at all. In rev-vdW-DF2, 7 differences between them of over 0.2 eV (0.61 on average) were 25% off, and 100% had the right sign. So rev-vdW-DF2 missed our pass mark (0.2 eV and 25%, with differences under 50% off and 85% right in sign). Trends between faces are barely tested. No measured case had a halogen, a precursor or a large ligand, or was on Mo or a compound.", "Against the 7 densest layers seen in vacuum on Ru and Rh, the mean absolute error was 0.10 of a layer (17% of the mean size) in rev-vdW-DF2, 0.14 (23%) in r²SCAN+rVV10, 0.10 (17%) in optB88-vdW and 0.08 (14%) in RPBE. Ours end where one more molecule binds by under 30 kT, partly at assumed temperatures, and Cl's and Br's were 56% and 31% too dense in rev-vdW-DF2, though slow sticking may limit the measured ones. Against 2 measured falls of binding with coverage on Ru, the mean absolute error was 0.18 eV (41% of the mean size) in rev-vdW-DF2, 0.15 (34%) in r²SCAN+rVV10, 0.18 (40%) in optB88-vdW and 0.07 (16%) in RPBE. So rev-vdW-DF2 met our pass mark (20% in the layers, and 0.2 eV and 50% in the falls). No measured case was of a large ligand, or on Mo or a compound.", "For 42 random fragments and faces, a search twice as long from another seed differed by 0.010 eV a copy on average over 216 counts (4% of their mean change with coverage), and 0.24 at worst, where no atom of the slab had moved by over 0.8 Å. Where one had, it was 0.037 eV a copy on average over 69 counts (11% of their mean change with coverage), and 0.23 at worst.", "In 54 random cases with no spin in the narrower cells, VASP's r²SCAN+rVV10 gave the changes in a copy's mean energy with coverage within 0.011 eV of this program's on average (2.4% of their mean size), and 0.05 eV at worst."], "search": "At each count the learned potential PET-MAD began 80 to 96 relaxations, of ordered and random arrangements and of changes to the lowest. Another learned potential also ranked the lowest, with short anneals. DFT relaxed up to 2 of each count, and a lower one may exist.", "reaction": "PF3(g) → PF3*", "how_to_read": "A further copy's energy is the mean for those added since the row before. Structures have z from the clean slab's highest atom. Only the last listed copy vibrates, with everything else still, and it needn't be a typical one.", "clean_face_in_rev-vdW-DF2": {"sides_Å": [[10.36, 0.0], [-1.12, 10.3]], "repeats_of_its_smallest_cell": 3, "work_function_eV": 5.07, "highest_atoms_Å": "Si 7.35 4.27 -2.24; Si 4.27 0.84 -2.24; Si 0.07 7.71 -2.24; Mo 5.42 5.99 -2.35; Mo 2.34 2.56 -2.35; Mo 8.50 9.43 -2.35; Mo 9.78 3.63 -1.65; Mo 6.70 0.19 -1.65; Mo 2.50 7.06 -1.65; Mo 5.26 3.06 -1.21; Mo 1.06 9.92 -1.21; Mo 8.34 6.49 -1.21; Si 0.32 1.28 -1.00; Si 6.47 8.15 -1.00; Si 3.40 4.71 -1.00; Si 7.66 2.41 -0.60; Si 3.46 9.27 -0.60; Si 0.38 5.84 -0.60; Si 1.50 3.45 0.00; Si 8.78 0.02 0.00; Si 4.57 6.89 0.00; Si 6.31 5.17 0.00; Si 3.23 1.74 0.00; Si 9.38 8.61 0.00"}, "layers": [{"copies": 1, "per_nm²": 0.9, "each_further_copy_eV": {"rev-vdW-DF2": -1.07, "r²SCAN+rVV10": -1.36, "optB88-vdW": -1.04, "RPBE": -0.39, "range": "0.97 eV, 101% of their mean size (0.32 eV without RPBE)", "signs": "agree"}, "in_rev-vdW-DF2": {"copies_by_their_bonds": {"P to 1 Mo": 1}, "bonds_to_the_slab_Å": {"P–Mo": "2.37"}, "mean_bader_charge_e": -0.31, "work_function_eV": 5.24, "largest_move_of_a_slab_atom_Å": 0.25, "the_last_copy's_wavenumbers_cm-1": "56 69 75 185 206 206 338 368 484 746 777 804", "structure_Å": "F 8.42 4.68 1.93; P 8.48 6.14 1.29; F 7.50 6.86 2.30; F 9.82 6.54 2.08"}}, {"copies": 2, "per_nm²": 1.9, "each_further_copy_eV": {"rev-vdW-DF2": -0.95, "r²SCAN+rVV10": -1.27, "optB88-vdW": -0.92, "RPBE": -0.22, "range": "1.05 eV, 125% of their mean size (0.35 eV without RPBE)", "signs": "agree"}, "mean_of_all_copies_eV": {"rev-vdW-DF2": -1.01, "r²SCAN+rVV10": -1.31, "optB88-vdW": -0.98, "RPBE": -0.31}, "in_rev-vdW-DF2": {"copies_by_their_bonds": {"P to 1 Mo": 1, "P to 1 Mo and 1 Si": 1}, "bonds_to_the_slab_Å": {"P–Mo": "2.37 to 2.38", "P–Si": "2.86"}, "to_the_nearest_other_copy_Å": "2.69", "mean_bader_charge_e": -0.28, "work_function_eV": 5.33, "largest_move_of_a_slab_atom_Å": 0.27, "the_last_copy_is_bonded": "P to 1 Mo and 1 Si", "the_last_copy's_wavenumbers_cm-1": "56 67 91 183 203 207 336 372 486 758 778 806", "structure_Å": "F 8.62 4.76 1.94; P 8.60 6.21 1.30; F 7.59 6.89 2.31; F 9.93 6.69 2.06; F 4.41 3.30 2.30; P 5.36 2.56 1.28; F 6.71 2.88 2.08; F 5.24 1.09 1.88"}}, {"copies": 3, "per_nm²": 2.8, "each_further_copy_eV": {"rev-vdW-DF2": -0.63, "r²SCAN+rVV10": -0.97, "optB88-vdW": -0.61, "RPBE": 0.22, "range": "1.19 eV, 196% of their mean size (0.36 eV without RPBE)", "signs": "differ, but only by RPBE's"}, "mean_of_all_copies_eV": {"rev-vdW-DF2": -0.88, "r²SCAN+rVV10": -1.2, "optB88-vdW": -0.86, "RPBE": -0.13}, "in_rev-vdW-DF2": {"copies_by_their_bonds": {"P to 1 Mo": 3}, "bonds_to_the_slab_Å": {"P–Mo": "2.38"}, "to_the_nearest_other_copy_Å": "2.51 to 2.52", "mean_bader_charge_e": -0.25, "work_function_eV": 5.36, "largest_move_of_a_slab_atom_Å": 0.18, "the_last_copy's_wavenumbers_cm-1": "54 73 126 183 202 208 343 382 491 778 797 816", "structure_Å": "F 4.37 3.11 2.33; P 5.48 2.63 1.30; F 6.69 3.23 2.14; F 5.70 1.16 1.83; F 8.78 4.60 1.84; P 8.55 6.07 1.30; F 7.44 6.55 2.33; F 9.76 6.68 2.14; F 0.16 9.97 2.33; P 1.27 9.50 1.30; F 2.48 10.11 2.14; F 1.50 8.03 1.83"}}], "denser_layers": "With 4 copies DFT's relaxations left no such layer: a copy rose out of contact with the slab (7 starts). So the last row is where the search ended, and a real layer may saturate before or after it.", "whether_the_methods_agree_on_further_copies": {"margin_eV": 0.05, "on_each_member's_sign": {"agree": 2, "disagree": 1}, "on_each_pair's_order": {"agree": 3, "disagree": 0}}, "run_times": ["a search for a fragment's layers with the learned potential PET-MAD (96 atoms): 1,965 s on 16 vCPUs (AMD EPYC).", "anneals by molecular dynamics, and relaxations with a learned potential, and not DFT, 6 runs (64 to 84 atoms): 85 to 172 s each on one shared H100.", "relaxations with a learned potential, and not DFT, 6 runs (64 to 84 atoms): 1 to 3 s each on one shared H100.", "rev-vdW-DF2 relaxation of a slab in our DFT code, 29 runs (60 to 84 atoms): 35 to 431 s each on 16 vCPUs (AMD EPYC, Intel Xeon).", "rev-vdW-DF2 single point on a slab in our DFT code, with a search for lower electronic states, 5 runs (60 to 72 atoms): 21 to 408 s each on 16 vCPUs (AMD EPYC, Intel Xeon).", "r²SCAN+rVV10 single point on a slab in our DFT code, with a search for lower electronic states, 4 runs (60 to 72 atoms): 94 to 267 s each on 16 vCPUs (AMD EPYC, Intel Xeon).", "optB88-vdW single point on a slab in our DFT code, with a search for lower electronic states, 4 runs (60 to 72 atoms): 30 to 43 s each on 16 vCPUs (AMD EPYC, Intel Xeon).", "RPBE single point on a slab in our DFT code, with a search for lower electronic states, 4 runs (60 to 72 atoms): 21 to 33 s each on 16 vCPUs (AMD EPYC, Intel Xeon).", "rev-vdW-DF2 force constants of an adsorbate by finite differences in our DFT code, 3 runs (64 to 72 atoms): 262 to 975 s each on 16 vCPUs (AMD EPYC, Intel Xeon)."]}